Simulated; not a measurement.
{"formula": "TlFeO2Br2", "space_group": "Pmm2", "property": "magnetic ground state among collinear orders", "method": {"name": "r²SCAN+U+rVV10 (U = 2.5 eV on Fe)", "program": "dft", "known_error": "On oxides and halides with a U in our tests, it told rightly whether a magnet has a net moment or is an antiferromagnet in 158 of 184, missed measured ordered moments by 0.3 μB on average, and gave an order to 10 of 11 that really have none. Its competing phases and elements may have used any of our builds. Put on one zero, their energies agreed within 0.13 meV per atom in nine of ten, but about one magnetic run in fifty ended in another state."}, "notes": ["The moments are spins alone, and a site's is that within a sphere whose radius is about 0.4 of its atom's shortest bond.", "The values with spin–orbit coupling rest on a further run, with no atom moved and the spins started along c. All the others leave it out.", "In our tests on oxides, the gap in r²SCAN with a U missed measured ones by 0.5 eV on average, and was about as often too wide as too narrow."], "caution": "Some of these results are doubtful; see the notes after them.", "values": {"magnetic_order": "antiferromagnetic", "kind_of_order_is_decided_in_this_method": true, "net_moment_μB_per_formula_unit": 0.0, "site_moments_μB": {"Fe": [3.89, -3.89]}, "with_spin_orbit": {"sizes_of_spin_moments_μB": {"Fe": 3.89}}, "without_it_on_the_same_k_points": {"sizes_of_spin_moments_μB": {"Fe": 3.89}}, "list_of_orders": [{"order": "the ground state's order (spins opposed in all of the Fe–Fe pairs at 3.59 Å, all at 3.91 Å and none at 8.68 Å)", "energy_meV_per_magnetic_atom": -100}, {"order": "spins opposed in all of the Fe–Fe pairs at 3.59 Å, all at 3.91 Å and all at 8.68 Å", "energy_meV_per_magnetic_atom": -100}, {"order": "spins opposed in none of the Fe–Fe pairs at 3.59 Å, all at 3.91 Å and all at 8.68 Å", "energy_meV_per_magnetic_atom": -90}, {"order": "spins opposed in none of the Fe–Fe pairs at 3.59 Å, all at 3.91 Å and none at 8.68 Å", "energy_meV_per_magnetic_atom": -90}, {"order": "parallel spins", "energy_meV_per_magnetic_atom": 0}]}, "structure": {"cell": {"a": 3.6, "b": 3.882, "c": 8.664}, "sites": [["Tl", "1a", 0, 0, 0], ["Fe", "1d", 0.5, 0.5, 0.2377], ["O", "1b", 0, 0.5, 0.105], ["O", "1c", 0.5, 0, 0.1812], ["Br", "1b", 0, 0.5, 0.4496], ["Br", "1c", 0.5, 0, 0.7675]], "relaxed_in": "r²SCAN+U+rVV10 (U = 2.5 eV on Fe)", "starting_structure": "a calculated one from the Open Quantum Materials Database"}, "ground_state": {"method": "r²SCAN+U+rVV10", "program": "dft", "energy_above_hull_meV_per_atom": 156}, "notes_on_the_results": {"notes": ["By their coarse meshes of k-points, the list's energies can be several meV off.", "Spins are opposed in all of the Fe–Fe pairs at 3.60 Å and in all at 3.88 Å. The spins form alternating (110) layers, 2.6 Å apart. The pairs that O bridges at over 140° are Fe–O–Fe at 3.88 Å (152°), all opposed.", "This is the lowest state found from nine collinear starts. The list's distances and energies, per Fe, are from rougher runs with fewer k-points, on the structure relaxed from parallel spins. With the two compared states relaxed and with the full k-points, this state lies 104 meV per Fe below parallel spins. The list leaves out further states, from −26 up."]}}